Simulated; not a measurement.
{"formula": "ScRh2Sb2", "space_group": "Pmmn", "property": "orbital make-up of the electronic states", "method": {"name": "r²SCAN, with Löwdin's projections of the states", "program": "our DFT code", "known_error": "In our tests on 61 crystals, our DFT code and VASP agreed within 0.05 eV on a centre and 1 point on a share nine times in ten, but another choice of orbitals often changes a share by 10 to 60% of itself, and typically moves a centre by 0.1 eV, or by 0.3 for an early metal's d and 0.7 for a metal's p."}, "notes": ["Our DFT code projects the states on free atoms' orbitals, made orthogonal by Löwdin's method, and our own script averages over energy, so counts and shares are approximate.", "A shell's centre is the mean energy of the middle 80% of its filled states, over all its element's atoms, and its marks are the means around their 10% and 90% points. Its count includes its share of the bonds, so a formally empty shell has one too.", "Energies are from the Fermi level, and states are counted down to −12 eV, or −17 for Sc 3d, Sb 5s and Sb 5p. A shell may have gaps between its marks, so its centre is a mean and needn't be a level. Weight in a distant band can pull a mark far out, and the centre too.", "Densities of states are of both spins, and are converged to about 5%, except beside narrow peaks and in dips. Those at the Fermi level are averaged over about 0.1 eV, so beside a steep edge they take in its tail.", "The rest of the states lies in shells that aren't named, such as most elements' outer s, or in no orbital, as between the atoms. Most metals' empty p shells aren't projected on, so their neighbours' counts and shares take in part of that weight.", "The d shell of Sc is wide enough to take in part of the neighbours' states, so its weight in the filled states and at the Fermi level can be too high.", "These states are calculated without spin–orbit coupling, which would split Sb 5p."], "structure": {"origin_choice": 2, "cell": {"a": 4.262, "b": 4.587, "c": 10.022}, "sites": [["Sc", "2a", 0.25, 0.25, 0.1784], ["Rh", "2b", 0.25, 0.75, 0.3419], ["Rh", "2b", 0.25, 0.75, 0.972], ["Sb", "2a", 0.25, 0.25, 0.4858], ["Sb", "2a", 0.25, 0.25, 0.8309]], "relaxed_in": "r²SCAN", "starting_structure": "a calculated one from the Alexandria database"}, "values": {"filled_shells": {"Sc 3d": {"electrons_per_atom": 1.8, "centre_eV": -2.41, "lower_mark_eV": -6.0, "upper_mark_eV": -0.4}, "Rh 4d": {"electrons_per_atom": 8.5, "centre_eV": -2.75, "lower_mark_eV": -4.7, "upper_mark_eV": -1.3}, "Sb 5s": {"electrons_per_atom": 1.6, "centre_eV": -10.08, "lower_mark_eV": -11.7, "upper_mark_eV": -4.5}, "Sb 5p": {"electrons_per_atom": 3.3, "centre_eV": -3.95, "lower_mark_eV": -6.3, "upper_mark_eV": -0.9}}, "states_at_the_fermi_level_per_eV_per_atom": 0.5, "mean_states_per_eV_per_atom_in_ranges_from_the_fermi_level": {"−1.5 to 0 eV": 0.55, "−0.3 to 0 eV": 0.55, "0 to 0.3 eV": 0.42, "0 to 1.5 eV": 0.44}, "shares_at_the_fermi_level_percent": {"Rh 4d": 42, "Sb 5p": 30, "Sc 3d": 18, "Sb 5s": 3, "the rest": 7}, "states_at_the_fermi_level_per_eV_per_atom_of_its_element": {"Sc 3d": 0.45, "Rh 4d": 0.52, "Sb 5s": 0.043, "Sb 5p": 0.37}}, "ground_state": {"method": "r²SCAN", "program": "our DFT code", "energy_above_hull_meV_per_atom": 96, "magnetic_order": "none"}, "notes_on_the_results": {"notes": ["Within 1.5 eV of the Fermi level the density of states, per eV and atom and averaged over about 0.1 eV, is highest (0.74) at the lower end of that range. Within 1.5 eV of the Fermi level it is lowest (0.35) at +0.60 eV."]}, "run_times": {"this_property": ["Our DFT code, r²SCAN single point with density of states (10 atoms, 256 k-points, 1,568-point k-mesh for the density of states): 28 s on 16 vCPUs (AMD EPYC)."]}}